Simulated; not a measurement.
{"formula": "AgIrBr6", "space_group": "C2/m", "property": "Mössbauer parameters", "of": {"nucleus": "193Ir"}, "method": {"name": "r²SCAN+rVV10", "program": "dft", "known_error": "These runs use's own PAW data, which differ from the ground state's."}, "notes": ["Spin–orbit coupling is left out, which can move the gradients at and beside Ir. In our tests it moved some heavy elements' by next to nothing, and Bi's in Bi₂Se₃ by over half."], "caution": "The crystal's structure or ground state is in some doubt; see the notes after the results.", "structure": {"cell": {"a": 8.328, "b": 8.619, "c": 6.879, "beta": 106.56}, "sites": [["Ag", "2a", 0, 0, 0], ["Ir", "2c", 0, 0, 0.5], ["Br", "4i", 0.2795, 0, 0.4469], ["Br", "8j", 0.0933, 0.1974, 0.7737]], "relaxed_in": "r²SCAN+rVV10", "starting_structure": "a calculated one from the Alexandria database"}, "values": {"sites": {"Ir": {"isomer_shift_mm_per_s": -1.46, "quadrupole_splitting_mm_per_s": 1.79, "Vzz_1e21_V_per_m2": 11.5, "asymmetry": 0.26, "Vzz_axis": "along b"}}}, "ground_state": {"method": "r²SCAN+rVV10", "program": "dft", "energy_above_hull_meV_per_atom": 69, "magnetic_order": "none"}, "notes_on_the_results": {"notes": ["The parameters are for atoms at rest. Velocities are for the γ ray of 73 keV. The splitting has the sign of eQVzz, for the ground level's tabulated quadrupole moment Q of +751 mb (Stone, IAEA, INDC(NDS)-0833, 2021).", "By Löwdin's projections in the DFT code, Ir's d orbitals hold 7.69 electrons, and dxy + dx²−y² − (dxz + dyz)/2 − dz² is +0.06, with z along the axis of Vzz. These counts move charge from anions to cations, so they compare only between sites with like neighbours, and to about 0.03 electron. A positive imbalance makes Vzz more positive, but uneven p orbitals, which aren't counted, often outweigh it.", "The isomer shift is against Ir metal, from the density at the nucleus by a straight line that is fitted to the measured shifts of 7 sites. So few sites make the known error itself unsure, and five of them are complex ions, which we calculated in salts of our own choice.", "The remaining notes are on the crystal's structure and ground state.", "In our runs, under 1% of the halogen-rich crystals that began from a measured structure were metals without moments. So the real crystal may distort, split its valences or take moments, and have a gap, though HSE06 seldom opened one in such a metal's own structure."]}, "run_times": {"this_property": ["r²SCAN+rVV10 single point with electric field gradients (8 atoms, 1,764 k-points): 1.7 min on 4 vCPUs (Intel Xeon).", "r²SCAN+rVV10 single point with electric field gradients on a coarser k-mesh as a check (8 atoms, 847 k-points): 41 s on 4 vCPUs (Intel Xeon).", "r²SCAN+rVV10 single point (8 atoms, 360 k-points): 16 s on 16 vCPUs (Intel Xeon).", "Together these used 14 vCPU-minutes."]}}